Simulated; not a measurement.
{"series": "Ti(N(CH3)2)2Cl2* → Ti(CH3NCH2)(N(CH3)2)Cl2* + H* on γ-TiAl(110)", "what_changes": "the layer that covers the face", "about": "These values are gathered from the members' own records, and the series may have further members that aren't given here. A pair of members is compared in the methods that have both. The methods disagree on it if two put it in opposite orders, each by more than any stated margin, and it's otherwise too close to tell if one is within that margin. Signs are counted likewise. A percentage is null where the mean size is within the margin. Agreement between methods doesn't show that they're right.", "quantities": [{"quantity": "the top above the free molecule, in eV", "methods_and_checks": ["Plane-wave PAW DFT. rev-vdW-DF2 made the structures and vibrations, from starts that learned potentials proposed, and r²SCAN+rVV10, optB88-vdW and RPBE are single points on those structures. optB88-vdW is close kin to rev-vdW-DF2, so their agreement shows little. RPBE has no dispersion, so it binds large fragments too weakly, to the slab and to each other. A star marks what is adsorbed. Energies are electronic, with no zero-point energy unless they say so. PET-MAD ran with D3 dispersion. A covered cell keeps its whole layer, and no barrier to getting through that is counted. Against 15 barriers of small molecules on Ru, Rh, Ir and NiAl, derived from measurements (three are those of functionals that match molecular beams, one of them RPBE), the mean absolute error was 0.41 eV (46% of the mean size) in rev-vdW-DF2, 0.50 (55%) in r²SCAN+rVV10, 0.35 (39%) in optB88-vdW and 0.16 (18%) in RPBE. On average rev-vdW-DF2 put the 7 from the gas 0.56 eV (77%) too low, the 5 splittings on the surface 0.29 eV (31%) too low and the 3 recombinations 0.28 eV (22%) too high. In rev-vdW-DF2, 29 differences between them of over 0.2 eV (0.87 on average) were 58% off, and 86% had the right sign. So rev-vdW-DF2 missed our pass mark (0.2 eV and 25%, with differences under 50% off and 85% right in sign). RPBE met it. Trends between faces are barely tested. No measured case had a halogen, a precursor or a large ligand, or was on Mo or a silicide. That check is of clean faces. Among spectators only two values were checked, water's binding among O on Ru and CO's barrier to burning among O on Rh (with 0.44 of a layer, against the measured 0.5), and the mean absolute error was 0.18 eV (20% of the mean size) in rev-vdW-DF2, 0.33 (37%) in r²SCAN+rVV10, 0.18 (21%) in optB88-vdW and 0.27 (30%) in RPBE. These are too few for a pass."], "members": [{"member": "none", "rev-vdW-DF2": -0.97, "r²SCAN+rVV10": -1.1, "optB88-vdW": -0.99, "RPBE": 1.05}, {"member": "CH3CH(CH2)CH3*, 5 in the cell, or 3.7 a nm² (CH3CH(CH2)CH3 is isobutyl, C4H9)", "note": "Its own record lists doubts. ", "rev-vdW-DF2": 1.53, "r²SCAN+rVV10": 1.57, "optB88-vdW": 1.17, "RPBE": 3.58}, {"member": "N(CH3)2*, 5 in the cell, or 3.7 a nm²", "note": "In DFT a rough band between a minimum of the reactants and one of the products showed no saddle above both, so the top is the highest minimum on it. Its own record lists doubts.", "rev-vdW-DF2": 1.1, "r²SCAN+rVV10": 1.26, "optB88-vdW": 0.78, "RPBE": 2.19}, {"member": "C2H5*, 8 in the cell, or 5.8 a nm²", "note": "Its own record lists doubts.", "rev-vdW-DF2": 1.45, "r²SCAN+rVV10": 1.49, "optB88-vdW": 1.21, "RPBE": 3.01}, {"member": "H*, 9 in the cell, or 6.6 a nm²", "note": "Its own record lists doubts. ", "rev-vdW-DF2": -0.88, "r²SCAN+rVV10": -0.97, "optB88-vdW": -1.01, "RPBE": 1.11}, {"member": "Cl*, 10 in the cell, or 7.3 a nm²", "note": "Its own record lists doubts. ", "r²SCAN+rVV10": -0.1, "optB88-vdW": 0.01, "RPBE": 2.95}, {"member": "Al*, 24 in the cell, or 17.5 a nm²", "note": "Its own record lists doubts.", "rev-vdW-DF2": -0.79, "r²SCAN+rVV10": -1.0, "optB88-vdW": -0.82, "RPBE": 1.29}, {"member": "Ti*, 26 in the cell, or 19.0 a nm²", "note": "Its own record lists doubts. ", "r²SCAN+rVV10": -6.57, "optB88-vdW": -5.8, "RPBE": -3.21}]}]}